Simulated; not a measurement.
{"formula": "LaGaO3", "space_group": "Pm-3m", "property": "surface energy and band edges", "of": {"face": "(2 2 1)", "terminations": ["half a plane of GaO2, with LaO at 0.65 Å beneath it as cut", "half a plane of GaO2, with LaO at 0.65 Å beneath it as cut"]}, "method": {"name": "r²SCAN on a slab, with HSE06 for the band edges that are marked so", "program": "dft", "known_error": "In our tests on ten faces, ionisation energies were on average 0.4 eV off in HSE06 and 0.8 in r²SCAN, and up to 1.1 and 1.7 too low (MgO), and seven faces' affinities 0.3 and 0.4 eV off on average, and up to 0.9 and 1.2; the surface energy is untested."}, "notes": ["The band edges are the crystal's own, and leave out the face's states in the gap, which either side may hold.", "The cut leaves half of one plane on each side, and a face that ends in a whole plane can have very different values.", "The cut breaks 26.6 La–O (2.74 Å) and 11.1 Ga–O (1.94 Å) bonds per nm², for the two new faces together.", "The slab's two sides end in the same planes, but their atoms may lie differently, so its energy and stress are their means, and any pair of numbers has one for each.", "The slab is bare and stoichiometric. A learned potential (PET-OMat) chose its cut and starting positions, from which r²SCAN relaxed it, with its middle held. A reconstruction may have been missed.", "The remaining notes are on the crystal's structure and ground state.", "The gap in r²SCAN is typically 20 to 30% too narrow, by our tests."], "caution": "Some of these results are doubtful; see the notes after them.", "structure": {"cell": {"a": 3.878}, "sites": [["La", "1a", 0, 0, 0], ["Ga", "1b", 0.5, 0.5, 0.5], ["O", "3c", 0, 0.5, 0.5]], "relaxed_in": "r²SCAN", "starting_structure": "a calculated one from the Materials Project", "slab": {"atoms": 120, "thickness_A": 15.5, "surface_cell": {"a": 8.67, "b": 10.97, "gamma": 108.4}}}, "values": {"mean_surface_energy_J_per_m2": null, "ionisation_energy_eV": [5.74, 5.64], "electron_affinity_eV": [1.85, 1.74], "ionisation_energy_hse06_eV": [6.32, 6.23], "electron_affinity_hse06_eV": [1.6, 1.5], "filled_surface_states_above_valence_top_eV": 0.21, "empty_surface_states_below_conduction_bottom_eV": 0.97, "mean_tensile_surface_stress_averaged_over_directions_N_per_m": 0.5, "outer_atoms_move_out_from_slab_middle_A": [{"O": -0.39, "Ga": -0.37}, {"O": -0.4, "Ga": -0.37}]}, "ground_state": {"method": "r²SCAN", "program": "dft", "energy_above_hull_meV_per_atom": 40, "magnetic_order": "none"}, "notes_on_the_results": {"notes": ["Relaxed in a learned potential, the crystal would itself distort in this face's cell. That may have lowered the surface energy by up to 0.18 J/m², so it isn't given as a value. The slab's free planes may have distorted too, so its other values are less sure.", "The surface stress isn't converged with thickness: a thinner slab gives 0.9 N/m.", "The remaining notes are on the crystal's structure and ground state.", "The crystal lies 40 meV per atom above another structure of this formula, a measured one (COD 1526869) in space group Pnma."]}, "run_times": {"this_property": ["The learned potential PET-OMat, first guess at the structure, which DFT may not use (5 atoms): 9 s on 4 vCPUs (Intel Xeon).", "The learned potential PET-OMat, screening and relaxations of candidate slabs, 2 runs (at most 128 atoms): 3.6 min (1 face) and 5.0 min (7 faces) on 16 vCPUs (AMD EPYC).", "r²SCAN single point, 6 runs: from 27 s (80 atoms, 4 k-points, cell with vacuum) to 7.8 min (120 atoms, 35 k-points, cell with vacuum) on 16 vCPUs (AMD EPYC), summing to 12 min.", "r²SCAN single point (10 atoms, 114 k-points): 14 s on 4 vCPUs (AMD EPYC).", "r²SCAN relaxation in a fixed cell, 2 runs (4 k-points, cell with vacuum): 54 s (80 atoms, 7 steps) and 1.7 min (120 atoms, 8 steps) on 16 vCPUs (AMD EPYC).", "r²SCAN single point with band energies (120 atoms, 6 k-points, bands at 17 k-points, cell with vacuum): 4.0 min on 16 vCPUs (AMD EPYC).", "r²SCAN single point with band energies, 2 runs (5 atoms, bands at 1 k-point): 4 s (5×5×5 k-mesh) and 5 s (108 k-points) on 4 vCPUs (AMD EPYC).", "HSE06 single point with band energies, 2 runs (5 atoms, 5×5×5 k-mesh, bands at 1 k-point): 5 to 7 s each on 16 vCPUs (AMD EPYC).", "HSE06 single point (80 atoms, 4 k-points, cell with vacuum): 55 min on 32 vCPUs (AMD EPYC).", "Together these used 37 vCPU-hours."]}}